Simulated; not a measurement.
{"formula": "V8W", "space_group": "I4/mmm", "property": "orbital make-up of the electronic states", "method": {"name": "r²SCAN, with Löwdin's projections of the states", "program": "our DFT code", "known_error": "In our tests on 61 crystals, our DFT code and VASP agreed within 0.05 eV on a centre and 1 point on a share nine times in ten, but another choice of orbitals often changes a share by 10 to 60% of itself, and typically moves a centre by 0.1 eV, or by 0.3 for an early metal's d and 0.7 for a metal's p."}, "notes": ["Our DFT code projects the states on free atoms' orbitals, made orthogonal by Löwdin's method, and our own script averages over energy, so counts and shares are approximate.", "A shell's centre is the mean energy of the middle 80% of its filled states, over all its element's atoms, and its marks are the means around their 10% and 90% points. Its count includes its share of the bonds, so a formally empty shell has one too.", "Energies are from the Fermi level, and states are counted down to −17 eV. A shell may have gaps between its marks, so its centre is a mean and needn't be a level. Weight in a distant band can pull a mark far out, and the centre too.", "Densities of states are of both spins, and are converged to about 5%, except beside narrow peaks and in dips. Those at the Fermi level are averaged over about 0.1 eV, so beside a steep edge they take in its tail.", "The rest of the states lies in shells that aren't named, such as most elements' outer s, or in no orbital, as between the atoms. Most metals' empty p shells aren't projected on, so their neighbours' counts and shares take in part of that weight.", "These states are calculated without spin–orbit coupling, which would split W 5d."], "caution": "The crystal's structure or ground state is in some doubt; see the notes after the results.", "values": {"filled_shells": {"V 3d": {"electrons_per_atom": 4.0, "centre_eV": -1.45, "lower_mark_eV": -3.1, "upper_mark_eV": -0.3}, "W 5d": {"electrons_per_atom": 5.1, "centre_eV": -2.24, "lower_mark_eV": -3.7, "upper_mark_eV": -0.6}}, "states_at_the_fermi_level_per_eV_per_atom": 1.31, "mean_states_per_eV_per_atom_in_ranges_from_the_fermi_level": {"−1.5 to 0 eV": 1.64, "−0.3 to 0 eV": 1.42, "0 to 0.3 eV": 1.21, "0 to 1.5 eV": 0.72}, "shares_at_the_fermi_level_percent": {"V 3d": 82, "W 5d": 5, "the rest": 13}, "states_at_the_fermi_level_per_eV_per_atom_of_its_element": {"V 3d": 1.21, "W 5d": 0.55}}, "structure": {"cell": {"a": 9.038, "c": 3.015}, "sites": [["V", "8h", 0.3315, 0.3315, 0], ["V", "8i", 0.3356, 0, 0], ["W", "2a", 0, 0, 0]], "relaxed_in": "r²SCAN", "starting_structure": "a calculated one from the Alexandria database"}, "ground_state": {"method": "r²SCAN", "program": "our DFT code", "energy_above_hull_meV_per_atom": 8, "magnetic_order": "antiferromagnetic", "kind_of_order_is_decided_in_this_method": false}, "notes_on_the_results": {"notes": ["Within 1.5 eV of the Fermi level the density of states, per eV and atom and averaged over about 0.1 eV, is highest (1.83) at −1.40 eV. It stays above half of that from −1.78 to +0.38 eV, which reaches beyond those 1.5 eV. Within 1.5 eV of the Fermi level it is lowest (0.41) at +0.80 eV.", "The remaining notes are on the crystal's structure and ground state.", "The magnetic order is undecided, since the lowest states are too close to rank with confidence. DFT often gives a metal weak moments that the real one lacks, so this one's may not be real.", "In its magnetic order, a distortion strains the crystal by up to 0.8%, which is averaged out in the structure that is given."]}, "run_times": {"this_property": ["Our DFT code, r²SCAN single point with density of states (18 atoms, 6×6×6 k-mesh, 1,452-point k-mesh for the density of states, spin-polarised): 10 min on 16 vCPUs (AMD EPYC)."]}}